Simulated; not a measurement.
{"formula": "Ba2Au3AlSn4", "space_group": "P-4m2", "property": "orbital make-up of the electronic states", "method": {"name": "r²SCAN, with Löwdin's projections of the states", "program": "our DFT code", "known_error": "In our tests on 61 crystals, our DFT code and VASP agreed within 0.05 eV on a centre and 1 point on a share nine times in ten, but another choice of orbitals often changes a share by 10 to 60% of itself, and typically moves a centre by 0.1 eV, or by 0.3 for an early metal's d and 0.7 for a metal's p."}, "notes": ["Our DFT code projects the states on free atoms' orbitals, made orthogonal by Löwdin's method, and our own script averages over energy, so counts and shares are approximate.", "A shell's centre is the mean energy of the middle 80% of its filled states, over all its element's atoms, and its marks are the means around their 10% and 90% points. Its count includes its share of the bonds, so a formally empty shell has one too.", "Energies are from the Fermi level, and states are counted down to −12 eV, or −17 for Ba 5p, Al 3p, Sn 5s and Sn 5p. A shell may have gaps between its marks, so its centre is a mean and needn't be a level. Weight in a distant band can pull a mark far out, and the centre too.", "Densities of states are of both spins, and are converged to about 5%, except beside narrow peaks and in dips. Those at the Fermi level are averaged over about 0.1 eV, so beside a steep edge they take in its tail.", "The rest of the states lies in shells that aren't named, such as most elements' outer s, or in no orbital, as between the atoms. Most metals' empty p shells aren't projected on, so their neighbours' counts and shares take in part of that weight.", "The empty d shell of Ba is projected on for the shares, and not for the counts.", "The d shell of Ba is wide enough to take in part of the neighbours' states, so its weight at the Fermi level can be too high.", "These states are calculated without spin–orbit coupling, which would split Au 5d, Ba 5p and Sn 5p."], "structure": {"cell": {"a": 4.743, "c": 11.652}, "sites": [["Ba", "2g", 0, 0.5, 0.2474], ["Au", "1a", 0, 0, 0], ["Au", "2g", 0, 0.5, 0.6328], ["Al", "1b", 0.5, 0.5, 0], ["Sn", "1c", 0.5, 0.5, 0.5], ["Sn", "1d", 0, 0, 0.5], ["Sn", "2g", 0, 0.5, 0.8688]], "relaxed_in": "r²SCAN", "starting_structure": "a calculated one from the Alexandria database"}, "values": {"filled_shells": {"Ba 5p": {"electrons_per_atom": 6.0, "centre_eV": -13.8, "lower_mark_eV": -13.9, "upper_mark_eV": -13.3}, "Au 5d": {"electrons_per_atom": 9.7, "centre_eV": -4.89, "lower_mark_eV": -5.8, "upper_mark_eV": -3.5}, "Al 3p": {"electrons_per_atom": 2.2, "centre_eV": -3.81, "lower_mark_eV": -8.7, "upper_mark_eV": -1.0}, "Sn 5s": {"electrons_per_atom": 1.6, "centre_eV": -7.38, "lower_mark_eV": -9.6, "upper_mark_eV": -2.4}, "Sn 5p": {"electrons_per_atom": 3.1, "centre_eV": -2.91, "lower_mark_eV": -6.6, "upper_mark_eV": -0.5}}, "states_at_the_fermi_level_per_eV_per_atom": 0.37, "mean_states_per_eV_per_atom_in_ranges_from_the_fermi_level": {"−1.5 to 0 eV": 0.46, "−0.3 to 0 eV": 0.38, "0 to 0.3 eV": 0.34, "0 to 1.5 eV": 0.27}, "shares_at_the_fermi_level_percent": {"Sn 5p": 50, "Ba 5d": 18, "Au 5d": 9, "Sn 5s": 6, "Al 3p": 4, "the rest": 13}, "states_at_the_fermi_level_per_eV_per_atom_of_its_element": {"Ba 5d": 0.33, "Au 5d": 0.11, "Al 3p": 0.15, "Sn 5s": 0.054, "Sn 5p": 0.46}}, "ground_state": {"method": "r²SCAN", "program": "our DFT code", "energy_above_hull_meV_per_atom": 42, "magnetic_order": "none"}, "notes_on_the_results": {"notes": ["Within 1.5 eV of the Fermi level the density of states, per eV and atom and averaged over about 0.1 eV, is highest (0.61) at −1.45 eV. Within 1.5 eV of the Fermi level it is lowest (0.19) at +0.95 eV."]}, "run_times": {"this_property": ["Our DFT code, r²SCAN single point with density of states, 2 runs (10 atoms, 192 k-points, 1,176-point k-mesh for the density of states): 37 to 40 s each on 16 vCPUs (AMD EPYC).", "Of these, the runs added for the analysis of the shells (methods run: r²SCAN) used 9.9 vCPU-minutes.", "Of these, the runs added for the analysis of the Fermi level (methods run: r²SCAN) used 11 vCPU-minutes.", "A calculation may also rest on runs that weren't added for it."]}}